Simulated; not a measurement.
{"formula": "BaMg2ZnGe", "space_group": "I4mm", "property": "orbital make-up of the electronic states", "method": {"name": "r²SCAN, with Löwdin's projections of the states", "program": "our DFT code", "known_error": "In our tests on 61 crystals, our DFT code and VASP agreed within 0.05 eV on a centre and 1 point on a share nine times in ten, but another choice of orbitals often changes a share by 10 to 60% of itself, and typically moves a centre by 0.1 eV, or by 0.3 for an early metal's d and 0.7 for a metal's p."}, "notes": ["Our DFT code projects the states on free atoms' orbitals, made orthogonal by Löwdin's method, and our own script averages over energy, so counts and shares are approximate.", "A shell's centre is the mean energy of the middle 80% of its filled states, over all its element's atoms, and its marks are the means around their 10% and 90% points. Its count includes its share of the bonds, so a formally empty shell has one too.", "In our tests against measurement (in arXiv:1505.05245 and arXiv:2007.11150), r²SCAN put the d states of Zn and Cd 1.6 to 3.2 eV too high.", "Energies are from the Fermi level, and states are counted down to −17 eV. A shell may have gaps between its marks, so its centre is a mean and needn't be a level. Weight in a distant band can pull a mark far out, and the centre too.", "Densities of states are of both spins, and are converged to about 5%, except beside narrow peaks and in dips. Those at the Fermi level are averaged over about 0.1 eV, so beside a steep edge they take in its tail.", "The empty d shell of Ba is projected on for the shares, and not for the counts.", "The d shell of Ba is wide enough to take in part of the neighbours' states, so its weight at the Fermi level can be too high.", "These states are calculated without spin–orbit coupling, which would split Ba 5p."], "caution": "Some of these results are doubtful; see the notes after them.", "structure": {"cell": {"a": 4.603, "c": 11.886}, "sites": [["Ba", "2a", 0, 0, 0], ["Mg", "4b", 0, 0.5, 0.2426], ["Zn", "2a", 0, 0, 0.3886], ["Ge", "2a", 0, 0, 0.6069]], "relaxed_in": "r²SCAN", "starting_structure": "a calculated one from the Open Quantum Materials Database"}, "values": {"filled_shells": {"Ba 5p": {"electrons_per_atom": 6.0, "centre_eV": -13.61, "lower_mark_eV": -13.7, "upper_mark_eV": -13.3}, "Zn 3d": {"electrons_per_atom": 10.0, "centre_eV": -7.26, "lower_mark_eV": -7.3, "upper_mark_eV": -7.2}, "Ge 4s": {"electrons_per_atom": 1.8, "centre_eV": -8.13, "lower_mark_eV": -8.8, "upper_mark_eV": -4.2}, "Ge 4p": {"electrons_per_atom": 4.3, "centre_eV": -1.89, "lower_mark_eV": -4.0, "upper_mark_eV": -0.7}}, "states_at_the_fermi_level_per_eV_per_atom": 0.37, "mean_states_per_eV_per_atom_in_ranges_from_the_fermi_level": {"−1.5 to 0 eV": 0.52, "−0.3 to 0 eV": 0.39, "0 to 0.3 eV": 0.34, "0 to 1.5 eV": 0.37}, "shares_at_the_fermi_level_percent": {"Ba 5d": 31, "Ge 4p": 18, "Ge 4s": 1, "the rest": 49}, "states_at_the_fermi_level_per_eV_per_atom_of_its_element": {"Ba 5d": 0.57, "Zn 3d": 0.005, "Ge 4s": 0.027, "Ge 4p": 0.34}}, "ground_state": {"method": "r²SCAN", "program": "our DFT code", "energy_above_hull_meV_per_atom": 42, "magnetic_order": "none"}, "notes_on_the_results": {"notes": ["Within 1.5 eV of the Fermi level the density of states, per eV and atom and averaged over about 0.1 eV, is highest (0.70) at −1.00 eV. It stays above half of that from −2.53 to +0.13 eV, which reaches beyond those 1.5 eV. Within 1.5 eV of the Fermi level it is lowest (0.28) at +0.45 eV.", "The rest of the states lies in shells that aren't named, such as most elements' outer s, or in no orbital, as between the atoms. At the Fermi level it is so large that the named shells are a poor description. Most metals' empty p shells aren't projected on, so their neighbours' counts and shares take in part of that weight."]}, "run_times": {"this_property": ["Our DFT code, r²SCAN single point with density of states, 2 runs (5 atoms, 8×8×8 k-mesh, 15×15×15 k-mesh for the density of states): 52 to 81 s each on 4 vCPUs (AMD EPYC).", "Of these, the runs added for the analysis of the shells (methods run: r²SCAN) used 3.5 vCPU-minutes.", "Of these, the runs added for the analysis of the Fermi level (methods run: r²SCAN) used 5.4 vCPU-minutes.", "A calculation may also rest on runs that weren't added for it."]}}